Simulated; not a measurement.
{"material": "amorphous Sn₇₂In₁₉Zn₉ oxide", "family": "amorphous oxide semiconductors", "design": {"base": "Sn", "second": "Zn", "second_percent": 9, "third": "In", "third_percent": 19, "fourth": null, "fourth_percent": 0}, "nominal_atomic_percent": {"In": 6.75, "O": 64.48, "Sn": 25.58, "Zn": 3.2}, "method": "One cell of this glass, which learned potentials quenched from the melt and DFT then relaxed. One cell's values scatter about the glass's. Springs kept the hot anions from pairing. So fast a quench leaves more disorder than a real glass has, and the composition may really crystallise or unmix. VASP then calculated the cells in r²SCAN+rVV10 at one k-point, without spin. A cell counts as relaxed if no force is over 0.15 eV/Å. A learned potential proposes how the ions follow a strain or a field, and directions in which it slides are pinned. That can leave one cell's modulus a fifth too high. The moduli are Voigt's averages, an upper bound. Neighbours are counted within 1.32 times the cation's usual distance to its three nearest anions, and their means are over the cations. The mean bond length averages each kind of bond's median. The formation energy is from the elements' crystals and molecules, whose runs had their own cutoff and k-meshes, with no correction. The electrons' responses are plain r²SCAN's. ε∞ is from our DFT code, by perturbation theory on a 3×3×3 mesh, with the cells as VASP had relaxed them. The ions' part of κ is VASP's, with Born charges from a finite field at one k-point. The spectrum is VASP's, of independent electrons on a 3×3×3 mesh, with the empty bands raised by HSE06's shift. Tauc's line is fitted where α is 30,000 to 200,000 per cm, and no gap is given where it ends well below the cells' lowest transitions. The index is at 633 nm, from our DFT code's ε∞, with that spectrum's dispersion.", "check_against_measurements": {"summary": "Against measurements on dense films and bulk glasses of oxides and oxynitrides, this method's mean error, and its root-mean-square error in a change, were: density 1% low and 5% (45 cases); Young's modulus 18% low and 21% (29 cases); index 1% high and 3% (34 cases); dielectric constant κ 3% low and 37% (76 cases); Tauc gap 13% low and 23% (31 cases, and 1 with no value). Over amorphous materials of all sorts, they were 1% high and 2% for 50 bond lengths, and 1% high and 13% for 53 coordination numbers. No formation energy or thermal conductivity was compared. Those cases had ε∞ from VASP's finite field at one k-point, so the index and κ with our DFT code's ε∞ haven't been compared with measurements.", "properties": {"density": {"bar": "met", "least_change_taken_as_resolved": "12%"}, "Young's modulus": {"bar": "missed, with an error in a change of 21% (23% among films), against a bar of 11% and 64% for predicting no change", "least_change_taken_as_resolved": "26%"}, "refractive index": {"bar": "missed, with an error in a change of 4.1% among films, against a bar of 3.5% and 19% for predicting no change", "least_change_taken_as_resolved": "7%"}, "dielectric constant κ": {"bar": "missed, with an error in a change of 37% (45% among films), against a bar of 15% and 90% for predicting no change", "least_change_taken_as_resolved": "57%"}, "mean bond length": {"bar": "missed, with an error in a change of 2.7% among films, against a bar of 2% and 22% for predicting no change", "least_change_taken_as_resolved": "4%"}, "mean coordination number": {"bar": "missed, with an error in a change of 13% (15% among films), against a bar of 10% and 69% for predicting no change", "least_change_taken_as_resolved": "17%"}}}, "atoms_in_the_cell": {"In": 6, "O": 64, "Sn": 26, "Zn": 3}, "density_g_per_cm3": 6.378, "youngs_modulus_gpa": 143.71, "mean_coordination": 5.657, "mean_bond_length_angstrom": 2.071, "formation_energy_ev_per_atom": -1.755, "static_dielectric_constant": 13.216, "refractive_index": 2.101, "bulk_modulus_gpa": 125.743, "shear_modulus_gpa": 54.871, "electronic_dielectric_constant": 4.196, "hse06_gap_between_levels_at_gamma_ev": 2.182, "failures": [], "structure_from_the_learned_potential": {"cubic_cell_side_angstrom": 10.921, "positions_angstrom": {"In": [[0.522, 5.799, 1.281], [4.002, 5.581, 0.467], [7.431, 0.531, 10.062], [3.81, 3.216, 6.921], [1.397, 1.032, 5.962], [5.007, 8.498, 10.136]], "O": [[3.03, 0.923, 10.456], [10.576, 0.268, 6.811], [9.511, 7.689, 7.942], [10.833, 7.283, 5.42], [4.418, 4.347, 5.084], [0.99, 6.121, 8.103], [7.749, 8.83, 6.347], [9.585, 9.648, 4.65], [9.139, 2.412, 7.311], [1.341, 7.384, 2.38], [3.758, 5.014, 2.515], [0.347, 0.258, 10.028], [1.96, 2.347, 2.418], [10.904, 3.369, 9.222], [6.397, 2.154, 9.256], [10.789, 3.786, 1.115], [9.355, 3.701, 3.469], [8.791, 10.713, 8.48], [4.82, 9.518, 5.885], [1.424, 8.738, 9.38], [6.588, 4.444, 3.268], [5.741, 1.169, 0.464], [10.194, 5.835, 10.446], [7.337, 6.806, 1.706], [2.645, 6.955, 5.841], [4.255, 1.405, 7.961], [3.715, 7.71, 0.722], [1.907, 4.902, 4.288], [0.293, 2.387, 4.73], [6.132, 9.269, 0.831], [6.353, 9.878, 8.974], [7.279, 7.518, 9.799], [1.523, 9.445, 4.037], [7.968, 4.365, 9.002], [2.015, 5.374, 10.77], [1.494, 1.445, 8.085], [9.046, 1.93, 10.142], [4.796, 2.129, 2.802], [8.008, 6.245, 4.579], [3.481, 3.689, 9.087], [7.46, 3.494, 5.713], [9.602, 9.118, 2.23], [8.703, 1.17, 4.852], [1.894, 4.048, 7.004], [3.817, 10.507, 2.301], [10.028, 4.939, 6.155], [6.811, 0.797, 6.788], [7.203, 6.25, 7.012], [5.095, 3.752, 0.344], [10.03, 6.392, 2.714], [2.278, 10.216, 6.771], [3.12, 1.999, 5.269], [3.885, 9.67, 8.794], [4.881, 6.381, 9.593], [3.766, 8.116, 3.683], [9.898, 8.429, 10.714], [1.455, 10.086, 1.261], [8.434, 10.359, 0.557], [6.872, 9.836, 3.5], [7.307, 1.254, 2.417], [5.405, 6.781, 4.945], [7.973, 4.055, 1.058], [10.222, 0.808, 2.176], [5.686, 4.228, 7.444]], "Sn": [[10.918, 7.412, 9.287], [9.42, 3.089, 5.397], [5.2, 10.645, 7.496], [2.099, 10.589, 8.96], [2.737, 8.798, 2.096], [5.743, 10.839, 2.11], [7.173, 2.78, 7.591], [9.359, 3.903, 10.47], [7.995, 8.316, 0.706], [10.902, 2.61, 2.706], [3.625, 6.149, 4.185], [3.331, 3.202, 3.651], [10.491, 10.214, 0.642], [6.376, 5.114, 5.346], [10.366, 1.371, 8.609], [6.596, 5.772, 8.847], [2.911, 8.926, 5.441], [8.702, 10.687, 6.348], [8.972, 6.883, 6.211], [10.784, 8.234, 3.637], [1.629, 4.407, 9.02], [8.68, 10.847, 3.244], [1.042, 5.603, 6.035], [4.5, 2.188, 9.984], [6.329, 3.002, 1.821], [8.305, 5.384, 2.702]], "Zn": [[7.968, 8.822, 8.443], [2.558, 0.822, 1.387], [6.294, 8.548, 4.903]]}}, "structure_relaxed_by_dft": {"cubic_cell_side_angstrom": 10.916, "positions_angstrom": {"In": [[0.532, 5.797, 1.29], [3.997, 5.572, 0.457], [7.433, 0.533, 10.056], [3.802, 3.203, 6.916], [1.397, 1.024, 5.953], [5.003, 8.495, 10.135]], "O": [[3.014, 0.933, 10.445], [10.572, 0.267, 6.803], [9.514, 7.684, 7.938], [10.828, 7.278, 5.415], [4.411, 4.344, 5.084], [0.99, 6.114, 8.102], [7.74, 8.822, 6.347], [9.565, 9.639, 4.65], [9.134, 2.408, 7.309], [1.35, 7.382, 2.391], [3.76, 5.007, 2.507], [0.343, 0.253, 10.014], [1.963, 2.353, 2.417], [10.901, 3.364, 9.224], [6.397, 2.154, 9.251], [10.786, 3.785, 1.122], [9.347, 3.7, 3.468], [8.789, 10.708, 8.473], [4.813, 9.513, 5.876], [1.427, 8.731, 9.372], [6.582, 4.448, 3.272], [5.717, 1.135, 0.441], [10.181, 5.836, 10.454], [7.336, 6.806, 1.714], [2.649, 6.95, 5.846], [4.26, 1.399, 7.952], [3.717, 7.703, 0.722], [1.89, 4.907, 4.271], [0.297, 2.39, 4.731], [6.132, 9.255, 0.844], [6.352, 9.866, 8.972], [7.283, 7.495, 9.801], [1.513, 9.452, 4.05], [7.965, 4.359, 8.999], [2.012, 5.363, 10.764], [1.496, 1.449, 8.074], [9.047, 1.93, 10.144], [4.807, 2.124, 2.804], [8.004, 6.246, 4.579], [3.478, 3.679, 9.09], [7.457, 3.504, 5.711], [9.599, 9.12, 2.231], [8.694, 1.176, 4.844], [1.889, 4.041, 6.99], [3.812, 10.506, 2.3], [10.02, 4.936, 6.158], [6.809, 0.797, 6.781], [7.196, 6.244, 7.011], [5.095, 3.744, 0.349], [10.028, 6.399, 2.716], [2.272, 10.203, 6.772], [3.123, 1.986, 5.259], [3.886, 9.668, 8.797], [4.873, 6.377, 9.58], [3.76, 8.114, 3.681], [9.895, 8.425, 10.707], [1.453, 10.074, 1.251], [8.427, 10.357, 0.56], [6.861, 9.849, 3.504], [7.315, 1.265, 2.387], [5.4, 6.779, 4.937], [7.97, 4.063, 1.058], [10.22, 0.815, 2.172], [5.674, 4.223, 7.445]], "Sn": [[10.915, 7.404, 9.287], [9.417, 3.091, 5.397], [5.203, 10.63, 7.488], [2.099, 10.586, 8.954], [2.74, 8.797, 2.09], [5.738, 10.841, 2.102], [7.167, 2.778, 7.582], [9.358, 3.902, 10.468], [7.994, 8.309, 0.704], [10.902, 2.613, 2.71], [3.618, 6.145, 4.175], [3.339, 3.195, 3.648], [10.482, 10.216, 0.639], [6.367, 5.115, 5.341], [10.363, 1.374, 8.604], [6.59, 5.763, 8.844], [2.905, 8.919, 5.438], [8.698, 10.681, 6.342], [8.964, 6.885, 6.21], [10.777, 8.233, 3.637], [1.628, 4.399, 9.008], [8.671, 10.85, 3.237], [1.041, 5.603, 6.031], [4.503, 2.179, 9.977], [6.336, 3.012, 1.826], [8.305, 5.389, 2.709]], "Zn": [[7.972, 8.815, 8.448], [2.545, 0.826, 1.383], [6.295, 8.543, 4.896]]}}, "run_times": ["r²SCAN response to a field in our DFT code, 4 runs (96 to 101 atoms): 27 to 35 s each on one H100."]}